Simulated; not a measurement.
{"series": "Knocking Hf, kicked with one shared ligand, off a rearranged form of bare monoclinic HfO₂(001), along the normal, after a modification (1 in the cell, or 0.9 per nm²)", "what_changes": "the modifier, and with it the site", "about": "These values are gathered from the members' own records, and the series may have further members that aren't given here. A pair of members is compared in the methods that have both. The methods disagree on it if two put it in opposite orders, each by more than any stated margin, and it's otherwise too close to tell if one is within that margin. Signs are counted likewise. A percentage is null where the mean size is within the margin. Agreement between methods doesn't show that they're right.", "quantities": [{"quantity": "the least kick that takes it off, in eV", "methods_and_checks": ["Molecular dynamics in r²SCAN in VASP, on few k-points, with each threshold found to within 3%. Where surfaces are compared, each has one site, chosen for its few bonds to the host, and beside a foreign atom if any is. It needn't be the easiest site. A group's atoms all get the same velocity, and the threshold for a recoil of just one of them could be quite different. A sample was searched again in other functionals. Three thresholds in r²SCAN were checked against electron-beam damage. A threshold's largest part is the energy to free an atom, which was checked by 24 elements' cohesive energies, without zero-point or spin–orbit terms. In r²SCAN those are a mean of 0.36 eV (6%) off, and the differences between elements 0.51 eV (25%), of which 94% have the right sign. The three thresholds meet the marks that were set beforehand, and those differences miss theirs, of 20%. Neither check has a surface of this sort, so it's unchecked."], "members": [{"member": "O replaced by 2 Br: HfBr from atom 85, with 5 bonds to Br and O", "note": "HfBrO₂ leaves. After a weaker kick it comes back while moving fast sideways, and might then bounce off. Its own record lists doubts.", "r²SCAN": 21.4}, {"member": "O replaced by 2 F: HfF from atom 85, with 6 bonds to Hf and O", "note": "HfFO₂ leaves. After a weaker kick it comes back while moving fast sideways, and might then bounce off. Its own record lists doubts.", "r²SCAN": 18.6}, {"member": "O replaced by S: HfS from atom 84, with 7 bonds to Hf and O", "note": "HfO₂S leaves.", "r²SCAN": 21.0}, {"member": "added HCl: HfCl from atom 84, with 6 bonds to Hf and O", "note": "HfClO₂ leaves. After a weaker kick it comes back while moving fast sideways, and might then bounce off. Its own record lists doubts.", "r²SCAN": 18.7}]}, {"quantity": "the frozen removal energy, in eV", "methods_and_checks": ["In VASP, on few k-points. The energy to take the kicked atoms far away with every atom frozen, theirs and the slab's, as single points on the r²SCAN structure. The slab and the free atoms are each neutral, and each the lowest that a few starting spins led to. The other methods start from r²SCAN's electronic states, and only rVV10 has long-range dispersion. Nothing relaxes, so it's more than a desorption energy. It can't be measured."], "members": [{"member": "O replaced by 2 Br: HfBr from atom 85, with 5 bonds to Br and O", "note": "Its own record lists doubts.", "r²SCAN": 18.79, "r²SCAN+rVV10": 19.25, "PBEsol": 18.8, "RPBE": 16.61, "HSE06": 18.62}, {"member": "O replaced by 2 F: HfF from atom 85, with 6 bonds to Hf and O", "note": "Its own record lists doubts.", "r²SCAN": 22.39, "r²SCAN+rVV10": 22.77, "PBEsol": 22.39, "RPBE": 19.86, "HSE06": 22.27}, {"member": "O replaced by S: HfS from atom 84, with 7 bonds to Hf and O", "r²SCAN": 23.34, "r²SCAN+rVV10": 23.82, "PBEsol": 23.02, "RPBE": 20.48, "HSE06": 23.25}, {"member": "added HCl: HfCl from atom 84, with 6 bonds to Hf and O", "note": "Its own record lists doubts.", "r²SCAN": 20.93, "r²SCAN+rVV10": 21.41, "PBEsol": 21.03, "RPBE": 18.53, "HSE06": 20.69}], "agreement": {"margin": 0.1, "all methods": {"on_each_member's_sign": {"agree": 4, "disagree": 0}, "on_each_pair's_order": {"agree": 6, "disagree": 0}}, "r²SCAN+rVV10 against r²SCAN": {"on_each_member's_sign": {"agree": 4, "disagree": 0}, "on_each_pair's_order": {"agree": 6, "disagree": 0}, "mean_difference": 0.45, "mean_absolute_difference_as_percent_of_the_mean_size": 2.1, "mean_absolute_difference_in_changes_between_members_as_percent_of_their_mean_size": 2.1}, "PBEsol against r²SCAN": {"on_each_member's_sign": {"agree": 4, "disagree": 0}, "on_each_pair's_order": {"agree": 6, "disagree": 0}, "mean_difference": -0.0525, "mean_absolute_difference_as_percent_of_the_mean_size": 0.5, "mean_absolute_difference_in_changes_between_members_as_percent_of_their_mean_size": 8.4}, "RPBE against r²SCAN": {"on_each_member's_sign": {"agree": 4, "disagree": 0}, "on_each_pair's_order": {"agree": 6, "disagree": 0}, "mean_difference": -2.49, "mean_absolute_difference_as_percent_of_the_mean_size": 11.7, "mean_absolute_difference_in_changes_between_members_as_percent_of_their_mean_size": 14.4}, "HSE06 against r²SCAN": {"on_each_member's_sign": {"agree": 4, "disagree": 0}, "on_each_pair's_order": {"agree": 6, "disagree": 0}, "mean_difference": -0.155, "mean_absolute_difference_as_percent_of_the_mean_size": 0.7, "mean_absolute_difference_in_changes_between_members_as_percent_of_their_mean_size": 3.3}}}]}